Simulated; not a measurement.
{"formula": "TiW4", "space_group": "C2/m", "property": "magnetic ground state among collinear orders", "method": {"name": "r²SCAN", "program": "dft", "known_error": "On metals with no moment on V to Ni or in an f shell in our tests, it told rightly whether a magnet has a net moment or is an antiferromagnet in 4 of 7, gave moments to 7 of 18 that have no magnetic order, and made weak magnets' moments several times too large. Its competing phases and elements may have used one too. Put on one zero, their energies agreed within 0.13 meV per atom in nine of ten, but about one magnetic run in fifty ended in another state."}, "notes": ["The moments are spins alone, and a site's is that within a sphere whose radius is about 0.4 of its atom's shortest bond.", "The values with spin–orbit coupling rest on a further run, with no atom moved and the spins started along c. All the others leave it out."], "caution": "Some of these results are doubtful; see the notes after them.", "values": {"magnetic_order": "antiferromagnetic", "kind_of_order_is_decided_in_this_method": false, "net_moment_μB_per_formula_unit": 0.0, "site_moments_μB": {"Ti": [0.2, -0.2]}, "with_spin_orbit": {"sizes_of_spin_moments_μB": {"Ti": 0.21}}, "without_it_on_the_same_k_points": {"sizes_of_spin_moments_μB": {"Ti": 0.2}}, "list_of_orders": [{"order": "the ground state's order (spins opposed in all of the Ti–Ti pairs at 4.47 Å and half at 6.88 Å)", "energy_meV_per_magnetic_atom": -3.2}, {"order": "spins opposed in none of the Ti–Ti pairs at 4.47 Å and all at 6.88 Å", "energy_meV_per_magnetic_atom": -1.4}, {"order": "parallel spins", "energy_meV_per_magnetic_atom": 0}, {"order": "no moments", "energy_meV_per_magnetic_atom": 3.3}]}, "structure": {"cell": {"a": 12.998, "b": 4.473, "c": 2.756, "beta": 98.16}, "sites": [["Ti", "2a", 0, 0, 0], ["W", "4i", 0.1994, 0, 0.7912], ["W", "4i", 0.3992, 0, 0.591]], "relaxed_in": "r²SCAN", "starting_structure": "a calculated one from the Alexandria database"}, "ground_state": {"method": "r²SCAN", "program": "dft", "energy_above_hull_meV_per_atom": 28}, "notes_on_the_results": {"notes": ["By their coarse meshes of k-points, the list's energies can be several meV off.", "The crystal lies 28 meV per atom above another structure of this formula, one from our own calculations in space group R-3m.", "The magnetic order is undecided, since the lowest states are too close to rank with confidence. The values are for one of them. Spins are parallel out to 2.76 Å, and opposed in all of the Ti–Ti pairs at 4.47 Å and in all at 5.25 Å. The spins form alternating (110) layers, 4.2 Å apart. DFT often gives a metal weak moments that the real one lacks, so this one's may not be real.", "This is the lowest state found from seven collinear starts. The list's distances and energies, per Ti, are from rougher runs with fewer k-points, on the structure relaxed from parallel spins. With the two compared states relaxed and with the full k-points, this state lies 3.4 meV per Ti below parallel spins."]}}